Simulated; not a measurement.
{"formula": "Ca5PtAg2", "space_group": "Pbam", "property": "plasma frequency and Fermi velocity", "method": {"name": "r²SCAN", "program": "The DFT code and BoltzTraP2 26.3.1", "known_error": "In our tests on 28 metals, its plasma frequencies missed the measured ones by 13% in the median and were mostly too high, most of all in the magnets Fe and FeSn, at 1.7 and 2.6 times the measured."}, "notes": ["BoltzTraP2 interpolated the bands from 572 irreducible k-points. The sums over the Fermi surface are at 300 K, without spin–orbit coupling. The plasma frequency is Drude's, unscreened. All electrons are taken to have one mean free path λ, which isn't calculated. Correlations that make electrons heavier are left out."], "structure": {"cell": {"a": 7.977, "b": 12.698, "c": 4.532}, "sites": [["Ca", "2a", 0, 0, 0], ["Ca", "4g", 0.1555, 0.3004, 0], ["Ca", "4h", 0.1758, 0.5832, 0.5], ["Pt", "2c", 0, 0.5, 0], ["Ag", "4h", 0.0543, 0.8313, 0.5]], "relaxed_in": "r²SCAN", "starting_structure": "a calculated one from the Alexandria database"}, "values": {"plasma_frequency_eV": 3.15, "rms_fermi_velocity_1e5_m_per_s": 4.53, "resistivity_times_mean_free_path_1e-16_ohm_m2": 23.8, "lowest_plasma_frequency_eV": 2.75, "highest_plasma_frequency_eV": 3.36, "resistivity_times_mean_free_path_along_best_axis_1e-16_ohm_m2": 21.2, "resistivity_times_mean_free_path_along_worst_axis_1e-16_ohm_m2": 30.0}, "ground_state": {"method": "r²SCAN", "program": "dft", "energy_above_hull_meV_per_atom": 37, "magnetic_order": "none"}, "notes_on_the_results": {"notes": ["The plasma frequency is 3.36 eV along c, 3.30 along b and 2.75 along a, with a root mean square of 3.15. On their own k-mesh, these sums have 0.53 states per eV and atom at the Fermi level.", "The resistivity times λ is 21.2 × 10⁻¹⁶ Ω m² along c, 22.0 along b and 30.0 along a, with a harmonic mean of 23.8."]}, "run_times": {"this_property": ["r²SCAN single point with band energies, 7 runs (16 atoms, 135 k-points): from 17 s (bands at 42 k-points) to 52 s (bands at 572 k-points) on 16 vCPUs, summing to 3.6 min.", "BoltzTraP2, band interpolation and Boltzmann transport, 4 runs (16 atoms, 10 bands): from 2 s (99 irreducible k-points) to 4 s (572 irreducible k-points) on 4 vCPUs (AMD EPYC), summing to 12 s.", "Together these used 58 vCPU-minutes."]}}